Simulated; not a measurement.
{"formula": "SrCu4Sn2", "space_group": "I4/mcm", "property": "plasma frequency and Fermi velocity", "method": {"name": "r²SCAN", "program": "The DFT code and BoltzTraP2 26.3.1", "known_error": "In our tests on 28 metals, its plasma frequencies missed the measured ones by 13% in the median and were mostly too high, most of all in the magnets Fe and FeSn, at 1.7 and 2.6 times the measured."}, "notes": ["BoltzTraP2 interpolated the bands from 1269 irreducible k-points. The sums over the Fermi surface are at 300 K, without spin–orbit coupling. The plasma frequency is Drude's, unscreened. All electrons are taken to have one mean free path λ, which isn't calculated. Correlations that make electrons heavier are left out."], "values": {"plasma_frequency_eV": 4.81, "rms_fermi_velocity_1e5_m_per_s": 7.77, "resistivity_times_mean_free_path_1e-16_ohm_m2": 17.4, "lowest_plasma_frequency_eV": 4.7, "highest_plasma_frequency_eV": 5.02, "resistivity_times_mean_free_path_along_best_axis_1e-16_ohm_m2": 16.2, "resistivity_times_mean_free_path_along_worst_axis_1e-16_ohm_m2": 18.1}, "structure": {"cell": {"a": 8.182, "c": 7.737}, "sites": [["Sr", "4a", 0, 0, 0.25], ["Cu", "16l", 0.1334, 0.6334, 0.1605], ["Sn", "8h", 0.3372, 0.8372, 0]], "relaxed_in": "r²SCAN", "starting_structure": "a calculated one from the Materials Project"}, "ground_state": {"method": "r²SCAN", "program": "dft", "energy_above_hull_meV_per_atom": 34, "magnetic_order": "none"}, "notes_on_the_results": {"notes": ["The plasma frequency is 4.70 eV in the ab plane and 5.02 along c, with a root mean square of 4.81.", "The resistivity times λ is 18.1 × 10⁻¹⁶ Ω m² in the ab plane and 16.2 along c, with a harmonic mean of 17.4."]}, "run_times": {"this_property": ["r²SCAN single point with band energies (14 atoms, 192 k-points, bands at 36 k-points): 20 s on 4 vCPUs (AMD EPYC).", "r²SCAN single point with band energies, 9 runs (14 atoms, 192 k-points): from 15 s (bands at 84 k-points) to 60 s (bands at 635 k-points) on 16 vCPUs (AMD EPYC), summing to 5.4 min.", "BoltzTraP2, band interpolation and Boltzmann transport, 5 runs (14 atoms, 6 bands): from 7 s (36 irreducible k-points) to 15 s (1,269 irreducible k-points) on 4 vCPUs (AMD EPYC), summing to 48 s.", "Together these used 91 vCPU-minutes."]}}